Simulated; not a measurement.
{"material": "Zn₀.₇₅Mg₀.₂₅Se₀.₇₅Te₀.₂₅/InP₀.₉₃₇₅Sb₀.₀₆₂₅ on InP₀.₉₃₇₅Sb₀.₀₆₂₅(110)", "family": "junctions between semiconductors of different families", "design": {"substrate": "InP0.9375Sb0.0625", "face": "110", "first": "Zn0.75Mg0.25Se0.75Te0.25", "second": "InP0.9375Sb0.0625"}, "junction": "Zn₀.₇₅Mg₀.₂₅Se₀.₇₅Te₀.₂₅/InP₀.₉₃₇₅Sb₀.₀₆₂₅ on InP₀.₉₃₇₅Sb₀.₀₆₂₅(110)", "substrate": "InP0.9375Sb0.0625", "face": "110", "method": "VASP. Each layer is strained to the substrate's lattice and relaxed in r²SCAN+rVV10. Its band edges are HSE06's, plus the shift that spin–orbit coupling gives the valence edge in r²SCAN. A superlattice of the two, relaxed in r²SCAN, lines them up. An alloy's conduction edge is the centre of its lowest unfolded valley. Its valence edge comes from the centre of its cell's three top levels, split again by the standard three-band formula, with its parents' calculated splitting under this strain and the cell's own strength of spin–orbit coupling.", "check_against_measurements": {"summary": "Against 14 measured junctions between families, the barrier for holes missed by 0.38 eV on average and by up to 0.75. Ten have germanium or its tin alloy as one side, six of them from one laboratory, and all ten steps came out too large in size. Only two join a III–V to a II–VI, and both came out about 0.2 eV too small. The other two, with silicon and copper chloride, came out 0.6 eV too small, and silicon-rich layers were left out of these rules after that was seen. Ten were measured on (001), where the offset depends on the interface's make-up, and all were calculated on (110). Barriers for electrons missed by 0.34 on average, their changes were no better than predicting none, and the gaps weren't scored.", "properties": {"barrier for holes": {"bar": "missed, with values 0.38 eV off on average against a bar of 0.34, though its error in a change is 0.17 where predicting no change has 0.49", "least_change_taken_as_resolved": "0.65 eV"}}, "failed": {"barrier for electrons": "an error in a change of 0.34 eV, against a bar of 0.17 and 0.33 for predicting no change"}}, "limits": "The atoms are at rest and the interfaces abrupt. Each layer is taken as coherent and uniform, whether or not it could be grown so. This method's gaps are mostly too small, by up to about 0.3 eV in cubic III–V compounds, 0.5 in cubic II–VI ones and 0.9 in ZnO, so it can close a narrow gap that is really open. Real interfaces between families mix and dope each other, which is left out. Against the centre of the top levels in cells of 256 atoms, in r²SCAN without spin–orbit coupling, an alloy's valence edge was mostly within 0.04 eV, but up to 0.12 too low in alloys of very unlike anions, whose highest, partly localised level lay up to 0.18 above it. The small cell also mixes the valleys, so the conduction edge can lie 0.3 eV above the cell's lowest level, and is then uncertain by about 0.1.", "definition": "A barrier is the step in energy that a carrier meets in passing from the first layer into the second, as the mean of the superlattice's two interfaces. For electrons it is the second layer's conduction edge less the first's, and for holes the first layer's valence edge less the second's.", "barriers_eV": {"HSE06": {"electrons": -0.472, "holes": -0.506}, "HSE06 with spin–orbit coupling": {"electrons": -0.472, "holes": -0.44}}, "alignment_as_calculated": "of type I, with both carriers in the second layer, though its smaller barrier is near enough to zero for the method's error to change the type", "first_layer": {"material": "Zn0.75Mg0.25Se0.75Te0.25", "cell": "one special quasirandom structure of 32 atoms", "unstrained_a_by_Vegards_law_A": 5.834, "mean_strain_in_plane_percent": 1.56, "strain_along_growth_axis_percent": -1.12, "mean_tensile_stress_in_plane_GPa": 1.7, "mean_bond_lengths_A": {"Mg–Se": 2.573, "Mg–Te": 2.744, "Zn–Se": 2.489, "Zn–Te": 2.623}, "band_gap_eV": {"HSE06": 2.152, "HSE06 with spin–orbit coupling": 2.018}, "HSE06_valleys_above_conduction_edge_eV": {"Γ": [0.0], "L": [1.06, 1.11, 1.27, 1.29], "X": [1.28, 1.29, 1.24], "Δ": [1.41, 1.42, 1.37]}, "splitting_of_top_two_valence_bands_from_its_parents_under_this_strain_eV": 0.117, "small_cells_own_highest_level_above_the_valence_edge_eV": 0.004, "structure_before_relaxing": {"cell_A": [[8.379, 0.0, 0.0], [0.0, 11.85, 0.0], [0.0, 0.0, 8.174]], "symbols": ["Zn", "Se", "Zn", "Se", "Mg", "Se", "Zn", "Se", "Zn", "Se", "Zn", "Se", "Mg", "Te", "Mg", "Se", "Zn", "Se", "Zn", "Se", "Mg", "Te", "Zn", "Se", "Zn", "Se", "Zn", "Te", "Zn", "Te", "Zn", "Se"], "positions_A": [[0.0, 0.0, 1.022], [0.0, 1.481, 3.065], [2.095, 2.962, 3.065], [2.095, 4.444, 1.022], [0.0, 0.0, 5.109], [0.0, 1.481, 7.152], [2.095, 2.962, 7.152], [2.095, 4.444, 5.109], [0.0, 5.925, 1.022], [0.0, 7.406, 3.065], [2.095, 8.888, 3.065], [2.095, 10.369, 1.022], [0.0, 5.925, 5.109], [0.0, 7.406, 7.152], [2.095, 8.888, 7.152], [2.095, 10.369, 5.109], [4.19, 0.0, 1.022], [4.19, 1.481, 3.065], [6.284, 2.962, 3.065], [6.284, 4.444, 1.022], [4.19, 0.0, 5.109], [4.19, 1.481, 7.152], [6.284, 2.962, 7.152], [6.284, 4.444, 5.109], [4.19, 5.925, 1.022], [4.19, 7.406, 3.065], [6.284, 8.888, 3.065], [6.284, 10.369, 1.022], [4.19, 5.925, 5.109], [4.19, 7.406, 7.152], [6.284, 8.888, 7.152], [6.284, 10.369, 5.109]]}, "structure_after_relaxing": {"cell_A": [[8.379, 0.0, 0.0], [0.0, 11.85, 0.0], [0.0, 0.0, 8.158]], "symbols": ["Zn", "Se", "Zn", "Se", "Mg", "Se", "Zn", "Se", "Zn", "Se", "Zn", "Se", "Mg", "Te", "Mg", "Se", "Zn", "Se", "Zn", "Se", "Mg", "Te", "Zn", "Se", "Zn", "Se", "Zn", "Te", "Zn", "Te", "Zn", "Se"], "positions_A": [[0.06, 0.153, 1.053], [0.004, 1.609, 3.032], [2.112, 2.951, 3.038], [2.082, 4.459, 1.076], [-0.022, 0.033, 5.073], [0.011, 1.597, 7.18], [2.025, 3.062, 7.174], [2.157, 4.366, 5.058], [-0.002, 5.85, 1.133], [0.032, 7.424, 3.021], [2.096, 8.843, 3.024], [2.07, 10.498, 1.142], [0.001, 5.748, 4.951], [-0.025, 7.351, 7.168], [2.097, 9.066, 7.17], [2.067, 10.364, 4.979], [4.108, 0.048, 1.137], [4.185, 1.585, 3.031], [6.27, 2.936, 3.026], [6.303, 4.453, 1.084], [4.213, -0.093, 4.958], [4.179, 1.557, 7.176], [6.354, 3.049, 7.19], [6.224, 4.351, 5.056], [4.198, 5.818, 1.128], [4.179, 7.371, 3.065], [6.301, 8.741, 3.093], [6.293, 10.425, 1.061], [4.19, 5.795, 4.995], [4.207, 7.309, 7.134], [6.269, 8.905, 7.081], [6.312, 10.275, 5.043]]}}, "second_layer": {"material": "InP0.9375Sb0.0625", "cell": "one special quasirandom structure of 32 atoms", "unstrained_a_by_Vegards_law_A": 5.925, "mean_strain_in_plane_percent": 0.0, "strain_along_growth_axis_percent": 0.02, "mean_tensile_stress_in_plane_GPa": 0.0, "mean_bond_lengths_A": {"In–P": 2.555, "In–Sb": 2.736}, "band_gap_eV": {"HSE06": 1.173, "HSE06 with spin–orbit coupling": 1.106}, "HSE06_valleys_above_conduction_edge_eV": {"Γ": [0.0], "L": [0.84, 0.84, 0.83, 0.83], "X": [1.08, 1.08, 1.07], "Δ": [1.12, 1.12, 1.11]}, "splitting_of_top_two_valence_bands_from_its_parents_under_this_strain_eV": 0.0, "small_cells_own_highest_level_above_the_valence_edge_eV": 0.023, "structure_before_relaxing": {"cell_A": [[8.379, 0.0, 0.0], [0.0, 11.85, 0.0], [0.0, 0.0, 8.379]], "symbols": ["In", "P", "In", "P", "In", "P", "In", "P", "In", "P", "In", "P", "In", "P", "In", "P", "In", "P", "In", "P", "In", "P", "In", "P", "In", "P", "In", "P", "In", "P", "In", "Sb"], "positions_A": [[0.0, 0.0, 1.047], [0.0, 1.481, 3.142], [2.095, 2.962, 3.142], [2.095, 4.444, 1.047], [0.0, 0.0, 5.237], [0.0, 1.481, 7.332], [2.095, 2.962, 7.332], [2.095, 4.444, 5.237], [0.0, 5.925, 1.047], [0.0, 7.406, 3.142], [2.095, 8.888, 3.142], [2.095, 10.369, 1.047], [0.0, 5.925, 5.237], [0.0, 7.406, 7.332], [2.095, 8.888, 7.332], [2.095, 10.369, 5.237], [4.19, 0.0, 1.047], [4.19, 1.481, 3.142], [6.284, 2.962, 3.142], [6.284, 4.444, 1.047], [4.19, 0.0, 5.237], [4.19, 1.481, 7.332], [6.284, 2.962, 7.332], [6.284, 4.444, 5.237], [4.19, 5.925, 1.047], [4.19, 7.406, 3.142], [6.284, 8.888, 3.142], [6.284, 10.369, 1.047], [4.19, 5.925, 5.237], [4.19, 7.406, 7.332], [6.284, 8.888, 7.332], [6.284, 10.369, 5.237]]}, "structure_after_relaxing": {"cell_A": [[8.379, 0.0, 0.0], [0.0, 11.85, 0.0], [0.0, 0.0, 8.381]], "symbols": ["In", "P", "In", "P", "In", "P", "In", "P", "In", "P", "In", "P", "In", "P", "In", "P", "In", "P", "In", "P", "In", "P", "In", "P", "In", "P", "In", "P", "In", "P", "In", "Sb"], "positions_A": [[0.005, -0.002, 1.048], [0.02, 1.521, 3.115], [2.095, 3.0, 3.125], [2.095, 4.444, 1.048], [0.125, 0.118, 5.238], [0.02, 1.521, 7.361], [2.095, 3.0, 7.351], [2.095, 4.446, 5.238], [0.018, 5.888, 1.048], [0.028, 7.367, 3.122], [2.095, 8.889, 3.138], [2.095, 10.369, 1.047], [-0.001, 5.92, 5.238], [0.028, 7.367, 7.354], [2.095, 8.889, 7.338], [2.095, 10.366, 5.238], [4.185, -0.002, 1.048], [4.169, 1.521, 3.115], [6.284, 2.967, 3.143], [6.284, 4.441, 1.047], [4.064, 0.118, 5.238], [4.169, 1.521, 7.361], [6.284, 2.967, 7.332], [6.284, 4.444, 5.238], [4.172, 5.888, 1.048], [4.162, 7.367, 3.122], [6.284, 8.77, 3.018], [6.284, 10.371, 1.048], [4.19, 5.92, 5.238], [4.162, 7.367, 7.354], [6.284, 8.77, 7.458], [6.284, 10.369, 5.238]]}}, "superlattice_before_relaxing": {"cell_A": [[8.379, 0.0, 0.0], [0.0, 11.85, 0.0], [0.0, 0.0, 33.078]], "symbols": ["Zn", "Se", "Zn", "Se", "Mg", "Se", "Zn", "Se", "Zn", "Se", "Zn", "Se", "Mg", "Te", "Mg", "Se", "Zn", "Se", "Zn", "Se", "Mg", "Te", "Zn", "Se", "Zn", "Se", "Zn", "Te", "Zn", "Te", "Zn", "Se", "Zn", "Se", "Zn", "Se", "Mg", "Se", "Zn", "Se", "Zn", "Se", "Zn", "Se", "Mg", "Te", "Mg", "Se", "Zn", "Se", "Zn", "Se", "Mg", "Te", "Zn", "Se", "Zn", "Se", "Zn", "Te", "Zn", "Te", "Zn", "Se", "In", "P", "In", "P", "In", "P", "In", "P", "In", "P", "In", "P", "In", "P", "In", "P", "In", "P", "In", "P", "In", "P", "In", "P", "In", "P", "In", "P", "In", "P", "In", "Sb", "In", "P", "In", "P", "In", "P", "In", "P", "In", "P", "In", "P", "In", "P", "In", "P", "In", "P", "In", "P", "In", "P", "In", "P", "In", "P", "In", "P", "In", "P", "In", "Sb"], "positions_A": [[0.06, 0.153, 1.053], [0.004, 1.609, 3.032], [2.112, 2.951, 3.038], [2.082, 4.459, 1.076], [8.358, 0.033, 5.073], [0.011, 1.597, 7.18], [2.025, 3.062, 7.174], [2.157, 4.366, 5.058], [8.377, 5.85, 1.133], [0.032, 7.424, 3.021], [2.096, 8.843, 3.024], [2.07, 10.498, 1.142], [0.001, 5.748, 4.951], [8.355, 7.351, 7.168], [2.097, 9.066, 7.17], [2.067, 10.364, 4.979], [4.108, 0.048, 1.137], [4.185, 1.585, 3.031], [6.27, 2.936, 3.026], [6.303, 4.453, 1.084], [4.213, 11.757, 4.958], [4.179, 1.557, 7.176], [6.354, 3.049, 7.19], [6.224, 4.351, 5.056], [4.198, 5.818, 1.128], [4.179, 7.371, 3.065], [6.301, 8.741, 3.093], [6.293, 10.425, 1.061], [4.19, 5.795, 4.995], [4.207, 7.309, 7.134], [6.269, 8.905, 7.081], [6.312, 10.275, 5.043], [0.06, 0.153, 9.212], [0.004, 1.609, 11.191], [2.112, 2.951, 11.196], [2.082, 4.459, 9.234], [8.358, 0.033, 13.232], [0.011, 1.597, 15.338], [2.025, 3.062, 15.332], [2.157, 4.366, 13.216], [8.377, 5.85, 9.292], [0.032, 7.424, 11.179], [2.096, 8.843, 11.182], [2.07, 10.498, 9.3], [0.001, 5.748, 13.11], [8.355, 7.351, 15.326], [2.097, 9.066, 15.329], [2.067, 10.364, 13.138], [4.108, 0.048, 9.295], [4.185, 1.585, 11.189], [6.27, 2.936, 11.184], [6.303, 4.453, 9.242], [4.213, 11.757, 13.116], [4.179, 1.557, 15.334], [6.354, 3.049, 15.348], [6.224, 4.351, 13.214], [4.198, 5.818, 9.286], [4.179, 7.371, 11.223], [6.301, 8.741, 11.251], [6.293, 10.425, 9.22], [4.19, 5.795, 13.154], [4.207, 7.309, 15.292], [6.269, 8.905, 15.24], [6.312, 10.275, 13.202], [0.005, 11.848, 17.364], [0.02, 1.521, 19.432], [2.095, 3.0, 19.442], [2.095, 4.444, 17.364], [0.125, 0.118, 21.555], [0.02, 1.521, 23.678], [2.095, 3.0, 23.667], [2.095, 4.446, 21.555], [0.018, 5.888, 17.364], [0.028, 7.367, 19.439], [2.095, 8.889, 19.454], [2.095, 10.369, 17.364], [8.378, 5.92, 21.555], [0.028, 7.367, 23.67], [2.095, 8.889, 23.655], [2.095, 10.366, 21.554], [4.185, 11.848, 17.364], [4.169, 1.521, 19.432], [6.284, 2.967, 19.46], [6.284, 4.441, 17.364], [4.064, 0.118, 21.555], [4.169, 1.521, 23.678], [6.284, 2.967, 23.649], [6.284, 4.444, 21.554], [4.172, 5.888, 17.364], [4.162, 7.367, 19.439], [6.284, 8.77, 19.334], [6.284, 10.371, 17.364], [4.19, 5.92, 21.555], [4.162, 7.367, 23.67], [6.284, 8.77, 23.775], [6.284, 10.369, 21.554], [0.005, 11.848, 25.745], [0.02, 1.521, 27.813], [2.095, 3.0, 27.822], [2.095, 4.444, 25.745], [0.125, 0.118, 29.936], [0.02, 1.521, 32.058], [2.095, 3.0, 32.048], [2.095, 4.446, 29.935], [0.018, 5.888, 25.745], [0.028, 7.367, 27.82], [2.095, 8.889, 27.835], [2.095, 10.369, 25.745], [8.378, 5.92, 29.936], [0.028, 7.367, 32.051], [2.095, 8.889, 32.036], [2.095, 10.366, 29.935], [4.185, 11.848, 25.745], [4.169, 1.521, 27.813], [6.284, 2.967, 27.841], [6.284, 4.441, 25.745], [4.064, 0.118, 29.936], [4.169, 1.521, 32.058], [6.284, 2.967, 32.03], [6.284, 4.444, 29.935], [4.172, 5.888, 25.745], [4.162, 7.367, 27.82], [6.284, 8.77, 27.715], [6.284, 10.371, 25.745], [4.19, 5.92, 29.936], [4.162, 7.367, 32.051], [6.284, 8.77, 32.156], [6.284, 10.369, 29.935]]}, "superlattice_after_relaxing": {"cell_A": [[8.379, 0.0, 0.0], [0.0, 11.85, 0.0], [0.0, 0.0, 33.078]], "symbols": ["Zn", "Se", "Zn", "Se", "Mg", "Se", "Zn", "Se", "Zn", "Se", "Zn", "Se", "Mg", "Te", "Mg", "Se", "Zn", "Se", "Zn", "Se", "Mg", "Te", "Zn", "Se", "Zn", "Se", "Zn", "Te", "Zn", "Te", "Zn", "Se", "Zn", "Se", "Zn", "Se", "Mg", "Se", "Zn", "Se", "Zn", "Se", "Zn", "Se", "Mg", "Te", "Mg", "Se", "Zn", "Se", "Zn", "Se", "Mg", "Te", "Zn", "Se", "Zn", "Se", "Zn", "Te", "Zn", "Te", "Zn", "Se", "In", "P", "In", "P", "In", "P", "In", "P", "In", "P", "In", "P", "In", "P", "In", "P", "In", "P", "In", "P", "In", "P", "In", "P", "In", "P", "In", "P", "In", "P", "In", "Sb", "In", "P", "In", "P", "In", "P", "In", "P", "In", "P", "In", "P", "In", "P", "In", "P", "In", "P", "In", "P", "In", "P", "In", "P", "In", "P", "In", "P", "In", "P", "In", "Sb"], "positions_A": [[0.102, 0.138, 0.964], [0.009, 1.598, 2.983], [2.112, 2.947, 3.037], [2.098, 4.534, 1.133], [8.366, 0.054, 5.044], [0.013, 1.604, 7.149], [2.025, 3.071, 7.149], [2.146, 4.379, 5.039], [8.396, 5.951, 0.949], [0.028, 7.444, 2.939], [2.113, 8.841, 3.007], [2.102, 10.438, 1.07], [0.0, 5.779, 4.878], [8.366, 7.367, 7.113], [2.106, 9.093, 7.127], [2.071, 10.389, 4.933], [4.088, 0.124, 0.907], [4.182, 1.577, 2.917], [6.269, 2.949, 2.99], [6.287, 4.537, 1.077], [4.215, 11.775, 4.874], [4.175, 1.555, 7.115], [6.351, 3.047, 7.153], [6.233, 4.358, 5.019], [4.179, 5.954, 0.994], [4.187, 7.382, 3.043], [6.294, 8.754, 3.147], [6.282, 10.462, 1.147], [4.19, 5.795, 4.962], [4.207, 7.323, 7.095], [6.274, 8.913, 7.087], [6.318, 10.307, 5.067], [0.059, 0.162, 9.182], [0.008, 1.626, 11.156], [2.108, 2.981, 11.174], [2.081, 4.473, 9.201], [8.36, 0.032, 13.173], [-0.009, 1.574, 15.277], [2.019, 3.054, 15.349], [2.148, 4.371, 13.211], [8.375, 5.861, 9.237], [0.026, 7.421, 11.143], [2.089, 8.841, 11.14], [2.068, 10.506, 9.259], [-0.005, 5.768, 13.09], [8.316, 7.445, 15.271], [2.103, 9.105, 15.299], [2.064, 10.369, 13.085], [4.104, 0.063, 9.254], [4.178, 1.603, 11.151], [6.27, 2.951, 11.16], [6.301, 4.458, 9.203], [4.209, 11.747, 13.051], [4.196, 1.546, 15.275], [6.358, 3.087, 15.375], [6.23, 4.355, 13.194], [4.197, 5.826, 9.242], [4.173, 7.37, 11.186], [6.295, 8.744, 11.237], [6.29, 10.438, 9.214], [4.193, 5.787, 13.115], [4.242, 7.398, 15.197], [6.264, 9.092, 15.325], [6.314, 10.298, 13.169], [-0.011, 11.839, 17.492], [0.014, 1.535, 19.508], [2.09, 3.005, 19.43], [2.075, 4.361, 17.285], [0.117, 0.084, 21.603], [0.018, 1.509, 23.712], [2.093, 2.992, 23.678], [2.095, 4.446, 21.563], [0.009, 5.787, 17.543], [0.026, 7.363, 19.513], [2.088, 8.893, 19.468], [2.083, 10.405, 17.42], [8.377, 5.918, 21.624], [0.026, 7.363, 23.729], [2.094, 8.88, 23.699], [2.097, 10.345, 21.598], [4.194, 11.784, 17.595], [4.169, 1.541, 19.552], [6.284, 2.97, 19.498], [6.302, 4.354, 17.352], [4.068, 0.095, 21.638], [4.17, 1.515, 23.738], [6.284, 2.962, 23.681], [6.281, 4.449, 21.594], [4.18, 5.751, 17.488], [4.159, 7.355, 19.458], [6.288, 8.755, 19.24], [6.286, 10.37, 17.27], [4.188, 5.929, 21.595], [4.161, 7.36, 23.717], [6.283, 8.767, 23.769], [6.277, 10.327, 21.509], [0.004, 11.841, 25.786], [0.016, 1.494, 27.867], [2.095, 2.968, 27.841], [2.093, 4.428, 25.77], [0.124, 0.117, 30.017], [0.048, 1.513, 32.148], [2.095, 3.001, 32.02], [2.096, 4.449, 29.932], [0.017, 5.879, 25.795], [0.022, 7.369, 27.858], [2.096, 8.883, 27.87], [2.094, 10.364, 25.786], [8.382, 5.914, 29.963], [0.054, 7.277, 32.116], [2.098, 8.812, 32.002], [2.097, 10.363, 29.974], [4.186, 11.837, 25.794], [4.175, 1.498, 27.862], [6.286, 2.952, 27.874], [6.285, 4.429, 25.784], [4.068, 0.118, 30.001], [4.147, 1.519, 32.119], [6.289, 2.902, 32.007], [6.286, 4.437, 29.965], [4.172, 5.878, 25.791], [4.169, 7.366, 27.863], [6.285, 8.785, 27.734], [6.285, 10.364, 25.748], [4.19, 5.916, 29.98], [4.139, 7.274, 32.147], [6.286, 8.606, 32.101], [6.284, 10.352, 29.986]]}, "run_times": ["r²SCAN+rVV10 relaxation of a strained layer in VASP, 2 runs (32 atoms): 1,599 to 2,330 s each on 16 vCPUs (AMD EPYC).", "r²SCAN and HSE06 levels of a strained layer in VASP, 2 runs (32 atoms): 1,926 to 2,829 s each on 16 vCPUs (Intel Xeon).", "r²SCAN levels of a strained layer, without and with spin–orbit coupling, in VASP, 2 runs (32 atoms): 557 to 862 s each on 16 vCPUs (AMD EPYC).", "r²SCAN relaxation of the superlattice in VASP (128 atoms): 5,399 s on 60 vCPUs (AMD EPYC)."]}